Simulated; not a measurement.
{"formula": "CeCoIn5", "space_group": "P4/mmm", "property": "relaxed structure and ground state", "method": {"name": "r²SCAN+rVV10", "program": "dft", "in_general": "The crystal is relaxed with density functional theory in a plane-wave PAW code, using r²SCAN+rVV10, with spin. That is r²SCAN, a meta-GGA functional, with the nonlocal rVV10 term for dispersion forces. DFT starts from a learned potential's guess (PET-MAD or PET-OMat) where that lies near the starting structure, and from the starting structure too where the guess goes far. A few collinear magnetic orders are tried wherever a moment survives, and the relaxation keeps the starting symmetry unless such an order lowers it. All this is at 0 K, for perfectly ordered crystals, without zero-point energy, spin–orbit coupling or a Hubbard U.", "caveats": ["In our tests, without rVV10, r²SCAN made most magnetic metals' net moments too large, a few by over half. A weak moment can be several times too large, and even a large one may not be real.", "r²SCAN puts the magnetic metals Cr, Fe and Co too low in energy beside many of their compounds, so one that has been made can seem unstable, most of all where that element is among its competing phases. In our tests, the formation energies of CoSb, Co₂P, Zr₂Co, HfCo₂, FeGe, FeSi and Cr₃Si lay about 0.1 to 0.2 eV per atom above measured ones, but those of Pt's alloys with Cr or Fe (CrPt₃, FePt, FePt₃ and Fe₃Pt) lay about as far below."]}, "notes": ["r²SCAN leaves the 4f electron of trivalent Ce at the Fermi level, which can make an insulator a metal. A partly filled 4f shell has several states in r²SCAN, and a calculation can end in one that is up to 0.1 eV per atom above the lowest. r²SCAN puts the magnetic metals Cr, Fe and Co too low in energy beside many of their compounds, so one that has been made can seem unstable, most of all where that element is among its competing phases. In our tests, the formation energies of CoSb, Co₂P, Zr₂Co, HfCo₂, FeGe, FeSi and Cr₃Si lay about 0.1 to 0.2 eV per atom above measured ones, but those of Pt's alloys with Cr or Fe (CrPt₃, FePt, FePt₃ and Fe₃Pt) lay about as far below.", "In our tests, without rVV10, r²SCAN made most magnetic metals' net moments too large, a few by over half. A weak moment can be several times too large, and even a large one may not be real."], "values": {"volume_Å3_per_atom": 22.58, "density_g_per_cm3": 8.12, "formation_energy_eV_per_atom": -0.33, "cohesive_energy_eV_per_atom": 3.55, "band_gap_eV": 0.0, "magnetic_order": "antiferromagnetic", "net_spin_moment_μB_per_formula_unit": 0.0, "largest_atomic_spin_moment_μB": 0.98}, "structure": {"cell": {"a": 4.604, "c": 7.457}, "sites": [["Ce", "1a", 0, 0, 0], ["Co", "1b", 0, 0, 0.5], ["In", "1c", 0.5, 0.5, 0], ["In", "4i", 0, 0.5, 0.3087]], "relaxed_in": "r²SCAN+rVV10", "starting_structure": "a measured one from the Crystallography Open Database", "before_relaxation": {"space_group": "P4/mmm", "cell": {"a": 4.601, "c": 7.54}, "sites": [["Ce", "1a", 0, 0, 0], ["Co", "1b", 0, 0, 0.5], ["In", "1c", 0.5, 0.5, 0], ["In", "4i", 0, 0.5, 0.3103]]}}, "measured": ["Measured at an unlisted temperature: a = 4.601 Å and c = 7.540 Å (Izvestiya Akademii Nauk SSSR, Metally, page 213, 1989; COD 1524640). The relaxed volume is 1.0% smaller. In the measured cell, the relaxed fractional coordinates put every atom within 0.02 Å of its measured place."], "notes_on_the_results": {"notes": ["Relaxed CeCoIn₅: space group P4/mmm, 7 atoms in the primitive cell, 22.58 Å³ per atom, 8.12 g/cm³", "Neighbours: Ce has 12 In at 3.26 Å. Co has 8 In at 2.71 Å [cube]. In1 has 4 Ce at 3.26 Å and 8 In at 3.26 Å [cuboctahedron]. In2 has 2 Co at 2.71 Å, 7 In (1 at 2.85 and 6 at 3.26 Å) and 2 Ce at 3.26 Å. The shortest Ce–Co distance is 3.73 Å.", "Formation energy: −0.330 eV per atom, from fcc Ce (space group Fm-3m), ferromagnetic fcc Co (space group Fm-3m, lower in r²SCAN+rVV10 than its usual form) and fcc In (space group Fm-3m).", "Magnetism: antiferromagnetic, with no net moment. Co spins are opposed in all of the Co–Co pairs at 4.60 Å and in none at 6.51 Å. Ce spins are opposed in all of the Ce–Ce pairs at 4.60 Å and in none at 6.51 Å. The spins form alternating (110) layers, 3.3 Å apart. The moments within atomic spheres, whose radii are about 0.4 of each atom's shortest bond and so grow with it, are Ce ±0.96, Co ±0.98 μB.", "This is the lowest state found from ten collinear starts. On the structure relaxed from parallel spins, rougher runs with fewer k-points give the states these energies in meV per Ce or Co atom, by the share of pairs that are opposed: this order (all of Co–Co at 4.59 Å, none at 7.48 Å, none of Ce–Ce at 7.48 Å and none of Ce–Co at 3.74 Å), −16.7; all of Co–Co at 4.59 Å, all at 7.48 Å, all of Ce–Ce at 7.48 Å and half of Ce–Co at 3.74 Å (0.7 μB on Co), −11.3; half of Co–Co at 4.59 Å, all at 7.48 Å, all of Ce–Ce at 7.48 Å and half of Ce–Co at 3.74 Å (0.5 μB on Co), −4.7; Ce opposed to Co (none of Co–Co at 4.59 Å, none at 7.48 Å, none of Ce–Ce at 7.48 Å and all of Ce–Co at 3.74 Å) (0.3 μB on Co), 0. With each relaxed and with the full k-points, this state lies 20 meV per Ce or Co atom below the state that parallel spins led to. Some spins of a parallel start turned over by themselves, so there is no relaxed parallel state to compare with. The list leaves out further states, from −4.2 up.", "Band gap (r²SCAN+rVV10): none, so it is a metal. The density of states at the Fermi level, averaged over about 0.1 eV, is 0.47 per eV per atom."]}, "run_times": {"this_calculation": ["r²SCAN+rVV10 single point, 7 runs: from 22 s (7 atoms, 192 k-points, light settings) to 4.9 min (14 atoms, 96 k-points, spin-polarised, light settings) on 4 vCPUs, summing to 9.8 min.", "r²SCAN+rVV10 single point, 7 runs (spin-polarised): from 22 s (14 atoms, 96 k-points, light settings) to 80 s (14 atoms, 128 k-points, light settings) on 16 vCPUs, summing to 5.7 min.", "r²SCAN+rVV10 relaxation, 2 runs (spin-polarised): 63 s (7 atoms, 256 k-points, 6 steps) and 92 s (14 atoms, 128 k-points, 5 steps) on 16 vCPUs.", "r²SCAN+rVV10 single point with band energies (14 atoms, 288 k-points, bands at 85 k-points, spin-polarised): 67 s on 16 vCPUs (AMD EPYC).", "Together these used 3.2 vCPU-hours."]}}